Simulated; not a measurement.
{"formula": "C15H14O2", "space_group": "P-1", "property": "electric field gradients and quadrupole couplings", "method": {"name": "r²SCAN+rVV10", "program": "dft", "known_error": "In our tests on 74 crystals, 83 quadrupole couplings of various elements lay typically 10% from the measured ones, and within 25% four times in five, though small ones can be far off."}, "notes": ["The gradients are for atoms at rest. Vzz is the tensor's principal value of largest size. A coupling is the size of eQVzz/h, for the isotope's tabulated quadrupole moment Q (Stone, IAEA, INDC(NDS)-0833, 2021). A site's number counts its element's sites in the structure's order.", "Our tests had no ²H. Where water or a CH₃, NH₃ or NH₄ group turns, a measured coupling is an average, and can be far smaller.", "The remaining notes are on the crystal's structure and ground state.", "In a crystal of molecules, the gap in r²SCAN+rVV10 was typically 35 to 45% narrower than by G₀W₀ in our tests."], "caution": "Some of these results are doubtful; see the notes after them.", "values": {"sites": {"C1": {"Vzz_1e21_V_per_m2": 3.3, "asymmetry": 0.15}, "C2": {"Vzz_1e21_V_per_m2": 2.74, "asymmetry": 0.27}, "C3": {"Vzz_1e21_V_per_m2": 3.13, "asymmetry": 0.03}, "C4": {"Vzz_1e21_V_per_m2": -3.76, "asymmetry": 0.8}, "C5": {"Vzz_1e21_V_per_m2": 2.14, "asymmetry": 0.21}, "C6": {"Vzz_1e21_V_per_m2": -3.72, "asymmetry": 0.72}, "C7": {"Vzz_1e21_V_per_m2": 2.0, "asymmetry": 0.87}, "C8": {"Vzz_1e21_V_per_m2": 2.46, "asymmetry": 0.43}, "C9": {"Vzz_1e21_V_per_m2": 3.45, "asymmetry": 0.07}, "C10": {"Vzz_1e21_V_per_m2": 0.59, "asymmetry": 0.69}, "C11": {"Vzz_1e21_V_per_m2": 0.52, "asymmetry": 0.68}, "C12": {"Vzz_1e21_V_per_m2": 2.53, "asymmetry": 0.18}, "C13": {"Vzz_1e21_V_per_m2": 3.33, "asymmetry": 0.11}, "C14": {"Vzz_1e21_V_per_m2": 2.95, "asymmetry": 0.09}, "C15": {"Vzz_1e21_V_per_m2": 2.88, "asymmetry": 0.08}, "H1": {"Vzz_1e21_V_per_m2": 2.87, "asymmetry": 0.06, "isotope": "2H", "quadrupole_coupling_size_MHz": 0.198, "highest_NQR_line_MHz": 0.151}, "H2": {"Vzz_1e21_V_per_m2": 2.9, "asymmetry": 0.04, "isotope": "2H", "quadrupole_coupling_size_MHz": 0.2, "highest_NQR_line_MHz": 0.152}, "H3": {"Vzz_1e21_V_per_m2": 2.76, "asymmetry": 0.03, "isotope": "2H", "quadrupole_coupling_size_MHz": 0.191, "highest_NQR_line_MHz": 0.145}, "H4": {"Vzz_1e21_V_per_m2": 2.75, "asymmetry": 0.03, "isotope": "2H", "quadrupole_coupling_size_MHz": 0.19, "highest_NQR_line_MHz": 0.144}, "H5": {"Vzz_1e21_V_per_m2": 2.78, "asymmetry": 0.03, "isotope": "2H", "quadrupole_coupling_size_MHz": 0.192, "highest_NQR_line_MHz": 0.146}, "H6": {"Vzz_1e21_V_per_m2": 2.9, "asymmetry": 0.05, "isotope": "2H", "quadrupole_coupling_size_MHz": 0.2, "highest_NQR_line_MHz": 0.153}, "H7": {"Vzz_1e21_V_per_m2": 2.76, "asymmetry": 0.02, "isotope": "2H", "quadrupole_coupling_size_MHz": 0.191, "highest_NQR_line_MHz": 0.144}, "H8": {"Vzz_1e21_V_per_m2": 2.89, "asymmetry": 0.08, "isotope": "2H", "quadrupole_coupling_size_MHz": 0.2, "highest_NQR_line_MHz": 0.154}, "H9": {"Vzz_1e21_V_per_m2": 2.83, "asymmetry": 0.03, "isotope": "2H", "quadrupole_coupling_size_MHz": 0.195, "highest_NQR_line_MHz": 0.148}, "H10": {"Vzz_1e21_V_per_m2": 2.8, "asymmetry": 0.06, "isotope": "2H", "quadrupole_coupling_size_MHz": 0.194, "highest_NQR_line_MHz": 0.148}, "H11": {"Vzz_1e21_V_per_m2": 2.89, "asymmetry": 0.05, "isotope": "2H", "quadrupole_coupling_size_MHz": 0.2, "highest_NQR_line_MHz": 0.152}, "H12": {"Vzz_1e21_V_per_m2": 2.83, "asymmetry": 0.03, "isotope": "2H", "quadrupole_coupling_size_MHz": 0.196, "highest_NQR_line_MHz": 0.148}, "H13": {"Vzz_1e21_V_per_m2": 2.83, "asymmetry": 0.06, "isotope": "2H", "quadrupole_coupling_size_MHz": 0.195, "highest_NQR_line_MHz": 0.15}, "H14": {"Vzz_1e21_V_per_m2": 2.85, "asymmetry": 0.06, "isotope": "2H", "quadrupole_coupling_size_MHz": 0.197, "highest_NQR_line_MHz": 0.151}, "O1": {"Vzz_1e21_V_per_m2": 16.0, "asymmetry": 0.48, "Vzz_axis": "at 32° to its shortest bond (to C)", "isotope": "17O", "quadrupole_coupling_size_MHz": 9.91, "highest_NQR_line_MHz": 2.86}, "O2": {"Vzz_1e21_V_per_m2": -14.7, "asymmetry": 0.0, "Vzz_axis": "at 88° to its shortest bond (to C)", "isotope": "17O", "quadrupole_coupling_size_MHz": 9.08, "highest_NQR_line_MHz": 2.72}}}, "structure": {"cell": {"a": 5.948, "b": 7.783, "c": 12.756, "alpha": 89.63, "beta": 76.48, "gamma": 77.54}, "sites": [["C", "2i", 0.0216, 0.3755, 0.3398], ["C", "2i", 0.0443, 0.1137, 0.1122], ["C", "2i", 0.0388, 0.2119, 0.3848], ["C", "2i", 0.0513, 0.1349, 0.7885], ["C", "2i", 0.1162, 0.9463, 0.1488], ["C", "2i", 0.156, 0.6616, 0.3142], ["C", "2i", 0.1725, 0.4829, 0.3553], ["C", "2i", 0.1973, 0.802, 0.8612], ["C", "2i", 0.2034, 0.1561, 0.4465], ["C", "2i", 0.2218, 0.2051, 0.0455], ["C", "2i", 0.2779, 0.6225, 0.9009], ["C", "2i", 0.2893, 0.0542, 0.7607], ["C", "2i", 0.3396, 0.4252, 0.4157], ["C", "2i", 0.3541, 0.2627, 0.4621], ["C", "2i", 0.3599, 0.8874, 0.7977], ["H", "2i", 0.0753, 0.8725, 0.6291], ["H", "2i", 0.1094, 0.5794, 0.7063], ["H", "2i", 0.1911, 0.2259, 0.9646], ["H", "2i", 0.1866, 0.5268, 0.8768], ["H", "2i", 0.2078, 0.3351, 0.0818], ["H", "2i", 0.215, 0.028, 0.4811], ["H", "2i", 0.2401, 0.6252, 0.9893], ["H", "2i", 0.3021, 0.8808, 0.1298], ["H", "2i", 0.4023, 0.1299, 0.0377], ["H", "2i", 0.4173, 0.1207, 0.7125], ["H", "2i", 0.4561, 0.5102, 0.4251], ["H", "2i", 0.468, 0.5731, 0.8696], ["H", "2i", 0.4829, 0.2194, 0.5099], ["H", "2i", 0.4537, 0.1769, 0.2238], ["O", "2i", 0.0107, 0.6932, 0.2449], ["O", "2i", 0.2552, 0.7696, 0.3394]], "relaxed_in": "r²SCAN+rVV10", "starting_structure": "a measured one from the Crystallography Open Database"}, "ground_state": {"method": "r²SCAN+rVV10", "program": "dft", "energy_above_hull_meV_per_atom": 158, "magnetic_order": "none"}, "notes_on_the_results": {"notes": ["By Löwdin's projections, O1's p orbital along the axis of Vzz holds 1.27 electrons, and the two across it 1.71 each on average; O2's p orbital along the axis of Vzz holds 1.81 electrons, and the two across it 1.47 each on average. These counts move charge from anions to cations, so they compare only between sites with like neighbours, and to about 0.03 electron. In our tests such counts followed large changes of a gradient, but not always those of about 10%.", "Where the asymmetry is near 1, Vzz's sign and axis say little.", "The remaining notes are on the crystal's structure and ground state.", "Its volume ends 5% smaller than in the measured structure from which it began. The calculation leaves out thermal and zero-point expansion."]}, "run_times": {"this_property": ["r²SCAN+rVV10 single point with electric field gradients (62 atoms, 96 k-points): 33 s on 16 vCPUs (Intel Xeon).", "r²SCAN+rVV10 single point (62 atoms, 96 k-points): 34 s on 16 vCPUs (AMD EPYC).", "Together these used 18 vCPU-minutes."]}}